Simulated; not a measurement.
{"formula": "SrCu2O2", "space_group": "I4_1/amd", "property": "the gap in a hybrid that is tuned to an exact condition in this crystal", "method": {"name": "an optimally tuned hybrid, starting from the crystal as relaxed in r²SCAN", "program": "Our DFT code; Quantum ESPRESSO 7.5 and the patched development version 8.0dev_s227 for the tuning; Wannier90 4.0.3", "run_in": "an optimally tuned hybrid with spin–orbit coupling", "in_general": "It is a PBE-based variant of Wing et al.'s hybrid (arXiv:2012.03278). Exact exchange has a share 1/ε∞ at long range. At short range it is tuned until removing an electron from a valence Wannier function costs its level's depth. Elements beyond Ni bring spin–orbit coupling. On 16 simple solids' measured cells, ours missed measured gaps by 0.13 eV on average, 0.4 at worst, allowing for omitted zero-point motion. Quantum ESPRESSO gives the energies, Wannier90 the function, pydefect the images' term and our DFT code the bands. Our own scripts find the share and the function's level and spread, and take spin–orbit coupling and off-mesh edges from a simpler hybrid.", "caveats": ["With r²SCAN's permittivity in place of a hybrid's, this version's gaps lay 0.1 eV under the published method's on average in 16 solids, and 0.3 eV under at most."]}, "notes": ["The crystal as relaxed in r²SCAN was calculated, with no atom moved, in a hybrid based on PBE whose share of exact exchange changes smoothly with the distance between electrons, from one value to another, and is half-way at 1.3 Å. That distance, set by a range parameter of 0.2 per bohr, is held fixed. Quantum ESPRESSO and Wannier90 tuned the share, and our DFT code gave the bands."], "values": {"band_gap_by_the_optimally_tuned_hybrid_in_eV": 3.66, "excess_of_the_least_direct_gap_over_the_band_gap_by_the_optimally_tuned_hybrid_in_eV": 0, "tuned_share_of_exact_exchange_at_short_range_in_%": 27.8, "spread_of_the_Wannier_function_that_it's_tuned_on_in_Å²": 0.88}, "structure": {"origin_choice": 2, "cell": {"a": 5.459, "c": 9.795}, "sites": [["Sr", "4a", 0, 0.75, 0.125], ["Cu", "8d", 0, 0, 0.5], ["O", "8e", 0, 0.25, 0.1251]], "relaxed_in": "r²SCAN", "starting_structure": "a calculated one from the Materials Project"}, "notes_on_the_results": {"notes": ["At long range the share is 18.0%, the inverse of the electronic permittivity, which by perturbation theory in r²SCAN is 5.56, the mean of the principal values 5.34, 5.67 and 5.67.", "The share at short range was tuned on a Wannier function of the topmost isolated valence bands (16 per formula unit). Of the functions nearest to Cu, which make up 78% of the levels near the valence top, it had the highest mean level in a first trial. Its centre is at Cu, and its spread is 0.88 Å².", "In exact theory, taking an electron out of the highest filled level costs just that level's depth. A solid's bands are too spread out to show whether a hybrid obeys this, so it is asked of the function. In a cell of 50 atoms, with 0.42 eV added for the hole's periodic images, taking the electron out cost 0.05 eV more than the depth at a share of 27%, and 0.18 eV less than the depth at a share of 31%. A straight line through those gives the tuned share, 27.8%. An error of a tenth in the images' term would move that by 0.7 points.", "Band gap in the tuned hybrid, with spin–orbit coupling: 3.66 eV, direct, at Γ. Without the coupling the band gap is 3.71 eV."]}, "run_times": {"this_calculation": ["Our DFT code, r²SCAN DFPT permittivity and Born charges with their ground state (10 atoms, 5×5×5 k-mesh, further k-points of its own for the field's response): 13 s on 16 vCPUs (AMD EPYC).", "pydefect, image-charge correction: 2 s on 4 vCPUs (Intel Xeon).", "Our DFT code, PBE-based global hybrid single point with band energies (10 atoms, 75 k-points, bands at 4 k-points): 35 s on 16 vCPUs (Intel Xeon).", "Our DFT code, range-separated hybrid single point (10 atoms, 75 k-points): 17 s on 16 vCPUs (Intel Xeon).", "Our DFT code, r²SCAN+SOC single point with band energies (10 atoms, 36 k-points, with a search for the band edges over many further k-points): 6 s on 16 vCPUs (AMD EPYC).", "Our DFT code, PBE-based global hybrid+SOC single point (10 atoms, 75 k-points): 76 s on 16 vCPUs (AMD EPYC)."]}}